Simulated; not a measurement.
{"material": "amorphous Si₀.₇Mg₀.₃O₁.₇ on GaN", "family": "amorphous insulators on GaN and silicon carbide", "design": {"channel": "GaN", "host": "Si", "guest": "Mg", "share": 0.3, "nitrogen": 0}, "what": "one cell of amorphous Si₀.₇Mg₀.₃O₁.₇", "formula": "Mg13O75Si31", "method": "Quenched from the melt with the learned potential PET-MAD, which also gave the vibrations, and relaxed with its cell in r²SCAN (our DFT code). The gap with vibrations is from one snapshot, so its difference from the gap at rest is noisy. A gap is at Γ. It passes over one filled level for every 20 anions, and up to as many empty ones that are spread over fewer than ten atoms. The optical permittivity is from r²SCAN in VASP.", "check_against_measurements": {"summary": "Barriers for holes were compared with 18 photoemission values from three groups, mostly of simple oxides on GaN. A change of insulator within one group's values was 0.63 eV off, against 1.03 eV for predicting no change, but among the metal oxides alone it was hardly better than predicting no change. Barriers for electrons failed the same check (1.6 eV off, no better than no change), and oxynitrides, the interface's own dipole and the other properties are unchecked.", "properties": {"barrier for holes": {"bar": "missed, with an error in a change of 0.63 eV, where 0.5 was allowed and predicting no change gives 1.03", "least_change_taken_as_resolved": "0.65 eV"}}, "failed": {"barrier for electrons": "an error in a change of 1.63 eV, against a bar of 0.50 and 1.60 for predicting no change"}}, "known_limit": "Against 12 measured cases on GaN and SiC, ten of this method's conduction edges were within about 0.8 eV, as often high as low. MgO's was about 3 eV too low, and that of an oxide of Al and Ti 1.5 eV too high. So a change in the barrier for electrons between insulators was no better than predicting none.", "caveats": ["By our own rule, a cell is partly crystallised if its cations' strongest Bragg peak is over half a perfect crystal's. Glassy ones have 0.15 to 0.4 of it, and some lie between.", "The hybrid's gaps of these glasses can miss those of real films by about 2 eV either way. Silica's is 9.9 eV against a measured 8.9 (Afanas'ev and Stesmans, 2000), and MgO's barriers on GaN are 2.3 eV for holes and 0.1 for electrons, against a measured 1.2 and 2.8 (Supardan and colleagues, 2019)."], "quench_ps": 14.1, "partly_crystallised": false, "density_g_cm3": 2.362, "optical_permittivity_zz": 2.228, "gap_ev": {"r2scan": 4.793, "hse06": 5.897, "dielectric_dependent_pbe0": 8.664, "dielectric_dependent_pbe0_with_vibrations": 8.506}, "cations": {"Mg": {"anions_around": 4.385, "median_bond_angstrom": 2.02}, "Si": {"anions_around": 4.0, "median_bond_angstrom": 1.628}}, "largest_force_left_ev_angstrom": 0.051, "structure_from_learned_potential": {"lattice_angstrom": [[11.931, 0.0, 0.0], [0.0, 11.931, 0.0], [0.0, 0.0, 11.931]], "sites_fractional": [["Mg", 0.5837, 0.0792, 0.5833], ["O", 0.3438, 0.6796, 0.0627], ["Mg", 0.479, 0.8724, 0.3805], ["O", 0.1894, 0.3588, 0.7496], ["O", 0.588, 0.0088, 0.4264], ["O", 0.25, 0.9126, 0.7725], ["O", 0.9572, 0.412, 0.1856], ["Si", 0.6591, 0.3018, 0.0959], ["O", 0.3031, 0.1595, 0.4911], ["Mg", 0.4502, 0.6656, 0.8943], ["O", 0.0525, 0.5354, 0.7464], ["O", 0.8921, 0.4804, 0.4739], ["O", 0.4012, 0.2249, 0.1804], ["O", 0.1404, 0.6328, 0.0014], ["Si", 0.2744, 0.931, 0.2543], ["O", 0.6457, 0.9739, 0.9509], ["O", 0.4866, 0.2098, 0.6159], ["O", 0.2019, 0.8511, 0.0146], ["O", 0.8441, 0.1194, 0.7918], ["O", 0.8038, 0.0819, 0.4317], ["O", 0.7858, 0.5156, 0.276], ["O", 0.7601, 0.9286, 0.2894], ["O", 0.7573, 0.5346, 0.6899], ["O", 0.5261, 0.7804, 0.5405], ["O", 0.9266, 0.2723, 0.4349], ["Mg", 0.455, 0.7713, 0.1415], ["Si", 0.0675, 0.3817, 0.1109], ["O", 0.761, 0.3891, 0.0917], ["Mg", 0.5432, 0.3612, 0.5129], ["Si", 0.7857, 0.6369, 0.6056], ["Si", 0.9347, 0.0419, 0.7147], ["O", 0.2502, 0.3113, 0.3437], ["Si", 0.0968, 0.9075, 0.0868], ["O", 0.3232, 0.0242, 0.1657], ["O", 0.6079, 0.9447, 0.6662], ["O", 0.6227, 0.4653, 0.8603], ["Si", 0.3387, 0.2749, 0.4379], ["Si", 0.2437, 0.7819, 0.7423], ["O", 0.5533, 0.3392, 0.0188], ["O", 0.0933, 0.039, 0.0479], ["O", 0.7223, 0.8254, 0.0986], ["Si", 0.6444, 0.8418, 0.593], ["Mg", 0.7714, 0.2407, 0.4648], ["O", 0.1476, 0.9049, 0.2168], ["Si", 0.4468, 0.6957, 0.6215], ["O", 0.1878, 0.9903, 0.581], ["O", 0.7359, 0.6107, 0.4812], ["O", 0.5739, 0.8029, 0.2602], ["Si", 0.7504, 0.2014, 0.7404], ["O", 0.1179, 0.7427, 0.7074], ["Mg", 0.8636, 0.7487, 0.0318], ["O", 0.4226, 0.5879, 0.536], ["O", 0.4747, 0.1001, 0.0152], ["O", 0.2927, 0.9738, 0.3849], ["Mg", 0.2656, 0.2502, 0.8471], ["Si", 0.1837, 0.016, 0.7156], ["Si", 0.3137, 0.5126, 0.5104], ["Si", 0.1272, 0.1643, 0.0155], ["Si", 0.5281, 0.2669, 0.7283], ["Si", 0.7224, 0.9773, 0.4109], ["O", 0.106, 0.0928, 0.4009], ["O", 0.05, 0.3756, 0.5914], ["Si", 0.4718, 0.3231, 0.2403], ["Si", 0.0098, 0.6642, 0.7292], ["Mg", 0.3283, 0.516, 0.0969], ["O", 0.9766, 0.137, 0.6255], ["O", 0.0768, 0.4335, 0.3798], ["O", 0.597, 0.9955, 0.1601], ["O", 0.4231, 0.4425, 0.2099], ["O", 0.7846, 0.3338, 0.7653], ["O", 0.0574, 0.0134, 0.7722], ["O", 0.3247, 0.7548, 0.6369], ["O", 0.3628, 0.83, 0.2602], ["O", 0.4984, 0.6621, 0.7378], ["O", 0.7316, 0.8673, 0.4918], ["O", 0.2345, 0.1378, 0.7347], ["O", 0.917, 0.6718, 0.6263], ["O", 0.6913, 0.3908, 0.4427], ["O", 0.4209, 0.5048, 0.9508], ["Si", 0.1947, 0.4319, 0.3175], ["O", 0.5346, 0.7782, 0.9901], ["Si", 0.6945, 0.4345, 0.7493], ["Si", 0.8442, 0.4814, 0.1539], ["Si", 0.5088, 0.4117, 0.9157], ["O", 0.9825, 0.8448, 0.0708], ["O", 0.4441, 0.3196, 0.8259], ["Si", 0.7725, 0.4969, 0.4104], ["Si", 0.6032, 0.0645, 0.0425], ["O", 0.716, 0.7426, 0.6593], ["O", 0.0945, 0.2481, 0.1189], ["O", 0.8727, 0.5844, 0.0703], ["O", 0.1789, 0.4468, 0.182], ["O", 0.4644, 0.2865, 0.3783], ["O", 0.2705, 0.527, 0.3819], ["O", 0.2716, 0.1741, 0.0067], ["O", 0.6059, 0.3025, 0.2214], ["O", 0.8761, 0.9286, 0.6835], ["Mg", 0.9648, 0.1149, 0.4625], ["Si", 0.665, 0.8851, 0.2067], ["O", 0.9441, 0.6935, 0.843], ["O", 0.6849, 0.1735, 0.0564], ["Si", 0.1317, 0.4503, 0.6748], ["O", 0.748, 0.7797, 0.9025], ["Si", 0.6545, 0.8388, 0.9748], ["O", 0.0984, 0.211, 0.8953], ["Si", 0.988, 0.3851, 0.4684], ["Mg", 0.0052, 0.567, 0.9514], ["Si", 0.2141, 0.0553, 0.4642], ["Mg", 0.8302, 0.8079, 0.7723], ["O", 0.2137, 0.5294, 0.5991], ["O", 0.6225, 0.1961, 0.7978], ["O", 0.3597, 0.3818, 0.5259], ["O", 0.0596, 0.4233, 0.9877], ["Mg", 0.0809, 0.2239, 0.7313], ["O", 0.718, 0.1857, 0.6094], ["O", 0.2893, 0.7194, 0.8573], ["Si", 0.2345, 0.7224, 0.9901], ["Si", 0.3676, 0.1281, 0.0941], ["O", 0.59, 0.3829, 0.6723]]}, "structure_after_r2scan": {"lattice_angstrom": [[11.919, -0.224, -0.21], [-0.224, 11.947, 0.283], [-0.21, 0.283, 11.799]], "sites_fractional": [["Mg", 0.5821, 0.074, 0.5902], ["O", 0.3521, 0.6813, 0.0616], ["Mg", 0.4892, 0.8651, 0.3869], ["O", 0.1999, 0.37, 0.7541], ["O", 0.5877, 0.0095, 0.43], ["O", 0.2585, 0.9217, 0.7646], ["O", 0.9515, 0.3985, 0.189], ["Si", 0.6513, 0.302, 0.101], ["O", 0.2992, 0.1568, 0.4885], ["Mg", 0.4542, 0.6693, 0.8974], ["O", 0.0605, 0.5405, 0.7325], ["O", 0.8968, 0.4824, 0.4804], ["O", 0.4004, 0.2119, 0.1858], ["O", 0.1575, 0.6171, 0.9985], ["Si", 0.2747, 0.9236, 0.2575], ["O", 0.646, 0.983, 0.952], ["O", 0.4875, 0.2048, 0.6183], ["O", 0.2005, 0.8451, 0.0085], ["O", 0.8482, 0.1163, 0.7995], ["O", 0.8036, 0.0899, 0.4383], ["O", 0.7902, 0.5123, 0.2784], ["O", 0.7572, 0.9444, 0.2926], ["O", 0.7667, 0.5314, 0.6918], ["O", 0.5316, 0.7821, 0.542], ["O", 0.9297, 0.2788, 0.4331], ["Mg", 0.4569, 0.7739, 0.1488], ["Si", 0.0548, 0.3744, 0.1063], ["O", 0.7537, 0.3921, 0.093], ["Mg", 0.5468, 0.3514, 0.5127], ["Si", 0.7891, 0.6378, 0.6041], ["Si", 0.933, 0.0421, 0.7205], ["O", 0.2381, 0.3141, 0.3455], ["Si", 0.1001, 0.899, 0.0812], ["O", 0.3208, 0.0134, 0.1593], ["O", 0.614, 0.937, 0.6745], ["O", 0.6259, 0.4629, 0.8598], ["Si", 0.3325, 0.2775, 0.4381], ["Si", 0.2502, 0.7917, 0.7354], ["O", 0.545, 0.3365, 0.0193], ["O", 0.0949, 0.0329, 0.0454], ["O", 0.7254, 0.8343, 0.1073], ["Si", 0.6515, 0.8407, 0.6], ["Mg", 0.7773, 0.2434, 0.4756], ["O", 0.1497, 0.8872, 0.2137], ["Si", 0.4474, 0.6982, 0.6226], ["O", 0.1719, 0.9928, 0.5766], ["O", 0.7379, 0.6088, 0.4786], ["O", 0.5801, 0.7965, 0.2699], ["Si", 0.7517, 0.198, 0.7509], ["O", 0.1225, 0.7521, 0.7004], ["Mg", 0.8532, 0.7473, 0.0529], ["O", 0.4232, 0.5955, 0.5344], ["O", 0.4686, 0.1015, 0.0106], ["O", 0.2811, 0.9727, 0.3844], ["Mg", 0.2692, 0.2493, 0.8428], ["Si", 0.1784, 0.0198, 0.7114], ["Si", 0.318, 0.5144, 0.5023], ["Si", 0.1229, 0.1624, 0.011], ["Si", 0.5303, 0.2616, 0.7317], ["Si", 0.7217, 0.985, 0.4155], ["O", 0.0991, 0.0957, 0.3879], ["O", 0.0577, 0.3734, 0.5927], ["Si", 0.4648, 0.3203, 0.2371], ["Si", 0.0157, 0.6668, 0.7199], ["Mg", 0.3153, 0.5146, 0.0806], ["O", 0.9741, 0.139, 0.6271], ["O", 0.0783, 0.4487, 0.3791], ["O", 0.5843, 0.9853, 0.1571], ["O", 0.4115, 0.4343, 0.1949], ["O", 0.7866, 0.3303, 0.7763], ["O", 0.0575, 0.0049, 0.7744], ["O", 0.3307, 0.7637, 0.6336], ["O", 0.3672, 0.8289, 0.2709], ["O", 0.4996, 0.6624, 0.7418], ["O", 0.7345, 0.8716, 0.4963], ["O", 0.2273, 0.1445, 0.7266], ["O", 0.9209, 0.6777, 0.6154], ["O", 0.6943, 0.388, 0.4483], ["O", 0.42, 0.5034, 0.9403], ["Si", 0.1908, 0.4364, 0.3117], ["O", 0.5392, 0.782, 0.9936], ["Si", 0.6994, 0.4309, 0.7536], ["Si", 0.8439, 0.4762, 0.1585], ["Si", 0.5067, 0.4123, 0.9106], ["O", 0.9858, 0.8324, 0.0625], ["O", 0.4456, 0.3159, 0.8217], ["Si", 0.7755, 0.4964, 0.4146], ["Si", 0.5966, 0.0656, 0.0419], ["O", 0.7214, 0.7362, 0.6626], ["O", 0.087, 0.2427, 0.1112], ["O", 0.8756, 0.5857, 0.0785], ["O", 0.1684, 0.4435, 0.1742], ["O", 0.4567, 0.2904, 0.3785], ["O", 0.2785, 0.5288, 0.3688], ["O", 0.2679, 0.1769, 0.0062], ["O", 0.5999, 0.3045, 0.2263], ["O", 0.8677, 0.9307, 0.6896], ["Mg", 0.9665, 0.1207, 0.4606], ["Si", 0.6646, 0.8868, 0.2126], ["O", 0.9511, 0.6879, 0.8341], ["O", 0.6779, 0.175, 0.0675], ["Si", 0.14, 0.4573, 0.6716], ["O", 0.7519, 0.7883, 0.9126], ["Si", 0.6582, 0.8477, 0.9779], ["O", 0.0947, 0.2107, 0.8872], ["Si", 0.9918, 0.3917, 0.4678], ["Mg", 0.0032, 0.5779, 0.9605], ["Si", 0.2058, 0.055, 0.4563], ["Mg", 0.8375, 0.8022, 0.7819], ["O", 0.2177, 0.5336, 0.5858], ["O", 0.6233, 0.1897, 0.8066], ["O", 0.3594, 0.3831, 0.5247], ["O", 0.0316, 0.4237, 0.9836], ["Mg", 0.0807, 0.2349, 0.7212], ["O", 0.7168, 0.185, 0.6181], ["O", 0.2946, 0.727, 0.8544], ["Si", 0.2413, 0.7216, 0.9858], ["Si", 0.3653, 0.124, 0.0923], ["O", 0.5946, 0.3785, 0.673]]}, "run_times": ["r²SCAN and HSE06 on the channel's crystal in our DFT code (4 atoms): 11 s on 16 vCPUs (Intel Xeon).", "melt, quench and vibrations of the glass with PET-MAD, 6 runs (119 atoms): 2,478 to 2,575 s each on 4 vCPUs (AMD EPYC).", "r²SCAN relaxation of the glass in our DFT code, 6 runs (119 atoms): 84 to 289 s each on 16 vCPUs (AMD EPYC).", "levels of the glass in our DFT code, once with HSE06 and twice with dielectric-dependent PBE0, 6 runs (119 atoms): 257 to 471 s each on 16 vCPUs (AMD EPYC, Intel Xeon).", "melt and quench of the insulator on the channel with PET-MAD, 10 runs (304 atoms): 686 to 1,648 s each on 16 vCPUs (AMD EPYC, Intel Xeon).", "r²SCAN relaxation of the stack in our DFT code, 10 runs (394 atoms): 387 to 840 s each on 16 vCPUs (Intel Xeon)."]}